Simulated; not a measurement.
{"formula": "KIr2As2", "space_group": "I4/mmm", "property": "electric field gradients and quadrupole couplings", "method": {"name": "r²SCAN", "program": "dft", "known_error": "These runs use's own PAW data, which differ from the ground state's."}, "notes": ["The gradients are for atoms at rest. Vzz is the tensor's principal value of largest size. A coupling is the size of eQVzz/h, for the isotope's tabulated quadrupole moment Q (Stone, IAEA, INDC(NDS)-0833, 2021).", "Spin–orbit coupling is left out, which can move the gradients at and beside Ir. In our tests it moved some heavy elements' by next to nothing, and Bi's in Bi₂Se₃ by over half."], "caution": "Some of these results are doubtful; see the notes after them.", "structure": {"cell": {"a": 4.023, "c": 13.381}, "sites": [["K", "2a", 0, 0, 0], ["Ir", "4d", 0, 0.5, 0.25], ["As", "4e", 0, 0, 0.3536]], "relaxed_in": "r²SCAN", "starting_structure": "a calculated one from the Materials Project"}, "values": {"sites": {"K": {"Vzz_1e21_V_per_m2": -1.22, "asymmetry": 0.0, "isotope": "39K", "quadrupole_coupling_size_MHz": 1.78, "highest_NQR_line_MHz": 0.888}, "Ir": {"Vzz_1e21_V_per_m2": 11.9, "asymmetry": 0.0, "Vzz_axis": "along c", "isotope": "191Ir", "quadrupole_coupling_size_MHz": 235, "highest_NQR_line_MHz": 117}, "As": {"Vzz_1e21_V_per_m2": -7.14, "asymmetry": 0.0, "isotope": "75As", "quadrupole_coupling_size_MHz": 53.7, "highest_NQR_line_MHz": 26.9}}}, "ground_state": {"method": "r²SCAN", "program": "dft", "energy_above_hull_meV_per_atom": 0, "magnetic_order": "none"}, "notes_on_the_results": {"notes": ["By Löwdin's projections in the DFT code, Ir's d orbitals hold 8.10 electrons, and dxy + dx²−y² − (dxz + dyz)/2 − dz² is −0.21, with z along the axis of Vzz. These counts move charge from anions to cations, so they compare only between sites with like neighbours, and to about 0.03 electron. A positive imbalance makes Vzz more positive, but uneven p orbitals, which aren't counted, often outweigh it.", "The gradient at Ir is less sure than the known error says.", "At K and As, a coarser mesh of k-points may change the gradient by up to a quarter, or by 0.04 × 10²¹ V/m² where it is small."]}, "run_times": {"this_property": ["r²SCAN single point with electric field gradients (5 atoms, 3,888 k-points): 1.7 min on 4 vCPUs (Intel Xeon).", "r²SCAN single point with electric field gradients on a coarser k-mesh as a check (5 atoms, 1,728 k-points): 22 s on 4 vCPUs (Intel Xeon).", "r²SCAN single point (5 atoms, 800 k-points): 17 s on 4 vCPUs (Intel Xeon).", "Together these used 9.3 vCPU-minutes."]}}